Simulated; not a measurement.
{"formula": "YRhPO", "space_group": "P4/nmm", "property": "orbital make-up of the electronic states", "method": {"name": "r²SCAN, with Löwdin's projections of the states", "program": "our DFT code", "known_error": "In our tests on 61 crystals, our DFT code and VASP agreed within 0.05 eV on a centre and 1 point on a share nine times in ten, but another choice of orbitals often changes a share by 10 to 60% of itself, and typically moves a centre by 0.1 eV, or by 0.3 for an early metal's d and 0.7 for a metal's p."}, "notes": ["Our DFT code projects the states on free atoms' orbitals, made orthogonal by Löwdin's method, and our own script averages over energy, so counts and shares are approximate.", "A shell's centre is the mean energy of the middle 80% of its filled states, over all its element's atoms, and its marks are the means around their 10% and 90% points. Its count includes its share of the bonds, so a formally empty shell has one too.", "What a shell has below the lowest energy that is counted, as in the 2s bands of N, O and F, is left out, so its count can be short.", "Energies are from the Fermi level, and states are counted down to −12 eV. A shell may have gaps between its marks, so its centre is a mean and needn't be a level. Weight in a distant band can pull a mark far out, and the centre too.", "Densities of states are of both spins, and are converged to about 5%, except beside narrow peaks and in dips. Those at the Fermi level are averaged over about 0.1 eV, so beside a steep edge they take in its tail.", "The rest of the states lies in shells that aren't named, such as most elements' outer s, or in no orbital, as between the atoms. Most metals' empty p shells aren't projected on, so their neighbours' counts and shares take in part of that weight.", "The d shell of Y is wide enough to take in part of the neighbours' states, so its weight in the filled states and at the Fermi level can be too high."], "caution": "The crystal's structure or ground state is in some doubt; see the notes after the results.", "values": {"filled_shells": {"Y 4d": {"electrons_per_atom": 1.4, "centre_eV": -4.88, "lower_mark_eV": -6.3, "upper_mark_eV": -1.9}, "Rh 4d": {"electrons_per_atom": 8.1, "centre_eV": -3.97, "lower_mark_eV": -6.4, "upper_mark_eV": -1.8}, "P 3p": {"electrons_per_atom": 3.5, "centre_eV": -4.83, "lower_mark_eV": -6.8, "upper_mark_eV": -1.4}, "O 2p": {"electrons_per_atom": 4.9, "centre_eV": -4.76, "lower_mark_eV": -6.0, "upper_mark_eV": -3.6}}, "states_at_the_fermi_level_per_eV_per_atom": 0.39, "mean_states_per_eV_per_atom_in_ranges_from_the_fermi_level": {"−1.5 to 0 eV": 0.18, "−0.3 to 0 eV": 0.31, "0 to 0.3 eV": 0.43, "0 to 1.5 eV": 0.44}, "shares_at_the_fermi_level_percent": {"Rh 4d": 54, "P 3p": 28, "Y 4d": 9, "O 2p": 2, "the rest": 7}, "states_at_the_fermi_level_per_eV_per_atom_of_its_element": {"Y 4d": 0.14, "Rh 4d": 0.84, "P 3p": 0.43, "O 2p": 0.032}}, "structure": {"origin_choice": 2, "cell": {"a": 3.942, "c": 8.018}, "sites": [["Y", "2c", 0.25, 0.25, 0.3659], ["Rh", "2a", 0.75, 0.25, 0], ["P", "2c", 0.25, 0.25, 0.8437], ["O", "2b", 0.75, 0.25, 0.5]], "relaxed_in": "r²SCAN", "starting_structure": "a calculated one from the Alexandria database"}, "ground_state": {"method": "r²SCAN", "program": "our DFT code", "energy_above_hull_meV_per_atom": 20, "magnetic_order": "antiferromagnetic", "kind_of_order_is_decided_in_this_method": false}, "notes_on_the_results": {"notes": ["Within 1.5 eV of the Fermi level the density of states, per eV and atom and averaged over about 0.1 eV, is highest (0.64) at +1.00 eV. It stays above half of that from −0.13 to +1.28 eV. Within 1.5 eV of the Fermi level it is lowest (0.095) at −1.00 eV.", "The remaining notes are on the crystal's structure and ground state.", "The magnetic order is undecided, since the lowest states are too close to rank with confidence. DFT often gives a metal weak moments that the real one lacks, so this one's may not be real."]}, "run_times": {"this_property": ["Our DFT code, r²SCAN single point with density of states (16 atoms, 243 k-points, 1,156-point k-mesh for the density of states, spin-polarised): 33 s on 16 vCPUs (AMD EPYC)."]}}